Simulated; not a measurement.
{"formula": "Y2PtSi3", "space_group": "Fmmm", "property": "relaxed structure and formation energy", "method": {"name": "r²SCAN", "program": "dft", "known_error": "On alloys and other crystals with few anions or none in our tests, it missed measured formation enthalpies by 0.05 eV per atom and volumes by 1.5% on average. Its competing phases and elements may have used any of our builds. Put on one zero, their energies agreed within 0.13 meV per atom in nine of ten, but about one magnetic run in fifty ended in another state."}, "notes": ["A learned potential took the relaxation's first steps, and DFT finished it. No distortion of lower symmetry was looked for, except any that an order of spins or orbitals brings, so the crystal may be unstable against one.", "The values with spin–orbit coupling rest on a further run, with no atom moved. All the others leave it out.", "The hull is built from a list of measured and predicted phases of these elements, in the same method. Most of those were relaxed by a learned potential and then loosely by DFT, which in a few left the potential's cell as it was.", "In our tests the cohesive energies of 22 transition metals missed by 0.4 eV per atom on average, and a compound carries its elements' errors in proportion.", "The states at the Fermi level are averaged over about 0.1 eV.", "A label such as Y1 counts that element's sites, in the structure's order.", "The formation energy is relative to hcp Y (ferromagnetic in r²SCAN, unlike the real metal; the moments lower that metal by about 40 meV per Y atom), fcc Pt and diamond Si."], "structure": {"cell": {"a": 8.089, "b": 8.248, "c": 14.034}, "sites": [["Y", "8f", 0.25, 0.25, 0.25], ["Y", "8h", 0, 0.2463, 0], ["Pt", "8i", 0, 0, 0.3331], ["Si", "8i", 0, 0, 0.1659], ["Si", "16n", 0.2499, 0, 0.0831]], "relaxed_in": "r²SCAN", "before_relaxation": {"source": "a calculated one from the Alexandria database", "space_group": "Fmmm", "cell": {"a": 8.129, "b": 8.213, "c": 14.104}, "sites": [["Y", "8f", 0.25, 0.25, 0.25], ["Y", "8h", 0, 0.2457, 0], ["Pt", "8i", 0, 0, 0.3333], ["Si", "8i", 0, 0, 0.1661], ["Si", "16n", 0.2493, 0, 0.083]]}}, "values": {"formation_energy_eV_per_atom": -1.094, "energy_above_hull_meV_per_atom": 0, "cohesive_energy_eV_per_atom": 5.75, "band_gap_eV": 0.0, "states_at_fermi_level_per_eV_per_atom": 0.42, "unenhanced_sommerfeld_coefficient_mJ_per_K2_per_mol_of_atoms": 1.0, "density_g_per_cm3": 6.49, "volume_Å3_per_atom": 19.51, "magnetic_order": "none", "formation_energy_with_spin_orbit_eV_per_atom": -1.089, "band_gap_with_spin_orbit_eV": 0.0, "states_at_fermi_level_with_spin_orbit_per_eV_per_atom": 0.43, "dimensions_of_bonding": 3, "is_polar": false, "nearest_neighbours_Å": {"Si–Si": 2.33, "Pt–Si": 2.34, "Y–Si": 3.09, "Y–Pt": 3.11}, "neighbours": {"Y1": "4 Pt at 3.11 Å and 8 Si at 3.12 Å", "Y2": "10 Si (6 at 3.09 and 4 at 3.14 Å) and 2 Pt at 3.14 Å", "Pt": "3 Si (2 at 2.34 and 1 at 2.35 Å) and 6 Y (4 at 3.11 and 2 at 3.14 Å)", "Si1": "2 Si at 2.33 Å, 1 Pt at 2.35 Å and 6 Y (2 at 3.09 and 4 at 3.12 Å)", "Si2": "2 Si at 2.33 Å, 1 Pt at 2.34 Å and 6 Y (2 at 3.09, 2 at 3.12 and 2 at 3.14 Å)"}, "lowest_mixture_of_other_formulas": [{"formula": "YPtSi2", "space_group": "Cmcm", "share_of_atoms": 0.667, "formation_energy_eV_per_atom": -1.048, "structure_is_by_analogy": true}, {"formula": "YSi", "space_group": "Cmcm", "share_of_atoms": 0.333, "formation_energy_eV_per_atom": -0.9, "structure_is_from": "the Materials Project"}], "energy_above_that_mixture_meV_per_atom": -95}, "notes_on_the_results": {"notes": ["Another structure of this formula, one built by analogy with a form of Y₂PdSi₃, in space group P6/mmm, lies 5 meV per atom above the crystal, which counts as a tie, and has nearly the same volume.", "No lower state came from starting with parallel spins."]}, "run_times": {"relaxation_and_ground_state": ["The learned potential PET-MAD, first guess at the structure, which DFT may not use (12 atoms): 16 s on 4 vCPUs (AMD EPYC).", "r²SCAN single point, 4 runs (12 atoms): from 13 s (36 k-points, spin-polarised) to 22 s (144 k-points, spin-polarised, light settings) on 4 vCPUs (AMD EPYC), summing to 66 s.", "r²SCAN single point (12 atoms, 400 k-points): 7 s on 16 vCPUs (AMD EPYC).", "r²SCAN relaxation, 2 runs (12 atoms): 13 s (192 k-points, 6 steps) and 14 s (400 k-points, 4 steps) on 16 vCPUs (AMD EPYC).", "r²SCAN single point with band energies (12 atoms, 180 k-points, bands at 160 k-points): 14 s on 16 vCPUs (AMD EPYC).", "r²SCAN single point with density of states (12 atoms, 75 k-points, 600-point k-mesh for the density of states): 10 s on 16 vCPUs (AMD EPYC).", "r²SCAN+SOC single point with density of states (12 atoms, 75 k-points, 600-point k-mesh for the density of states): 22 s on 16 vCPUs (AMD EPYC).", "Together these used 27 vCPU-minutes."]}}